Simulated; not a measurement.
{"formula": "Mg7Bi3N2", "space_group": "Cmmm", "property": "orbital make-up of the electronic states", "method": {"name": "r²SCAN+rVV10, with Löwdin's projections of the states", "program": "our DFT code", "known_error": "In our tests on 61 crystals, our DFT code and VASP agreed within 0.05 eV on a centre and 1 point on a share nine times in ten, but another choice of orbitals often changes a share by 10 to 60% of itself, and typically moves a centre by 0.1 eV, or by 0.3 for an early metal's d and 0.7 for a metal's p."}, "notes": ["Our DFT code projects the states on free atoms' orbitals, made orthogonal by Löwdin's method, and our own script averages over energy, so counts and shares are approximate.", "A shell's centre is the mean energy of the middle 80% of its filled states, over all its element's atoms, and its marks are the means around their 10% and 90% points. Its count includes its share of the bonds, so a formally empty shell has one too.", "What a shell has below the lowest energy that is counted, as in the 2s bands of N, O and F, is left out, so its count can be short.", "Energies are from the Fermi level, and states are counted down to −12 eV, or −17 for Bi 6s. A shell may have gaps between its marks, so its centre is a mean and needn't be a level. Weight in a distant band can pull a mark far out, and the centre too.", "Densities of states are of both spins, and are converged to about 5%, except beside narrow peaks and in dips. Those at the Fermi level are averaged over about 0.1 eV, so beside a steep edge they take in its tail.", "The rest of the states lies in shells that aren't named, such as most elements' outer s, or in no orbital, as between the atoms. Most metals' empty p shells aren't projected on, so their neighbours' counts and shares take in part of that weight.", "These states are calculated without spin–orbit coupling, which would split Bi 6p."], "values": {"filled_shells": {"Bi 6s": {"electrons_per_atom": 1.9, "centre_eV": -10.84, "lower_mark_eV": -11.4, "upper_mark_eV": -7.6}, "Bi 6p": {"electrons_per_atom": 4.7, "centre_eV": -2.28, "lower_mark_eV": -4.9, "upper_mark_eV": -0.4}, "N 2p": {"electrons_per_atom": 5.0, "centre_eV": -3.36, "lower_mark_eV": -5.0, "upper_mark_eV": -1.2}}, "states_at_the_fermi_level_per_eV_per_atom": 0.31, "mean_states_per_eV_per_atom_in_ranges_from_the_fermi_level": {"−1.5 to 0 eV": 0.4, "−0.3 to 0 eV": 0.32, "0 to 0.3 eV": 0.25, "0 to 1.5 eV": 0.091}, "shares_at_the_fermi_level_percent": {"Bi 6p": 78, "N 2p": 9, "Bi 6s": 1, "the rest": 12}, "states_at_the_fermi_level_per_eV_per_atom_of_its_element": {"Bi 6s": 0.018, "Bi 6p": 0.95, "N 2p": 0.17}}, "structure": {"cell": {"a": 4.321, "b": 24.914, "c": 4.322}, "sites": [["Mg", "2a", 0, 0, 0], ["Mg", "4i", 0, 0.1736, 0], ["Mg", "4i", 0, 0.4107, 0], ["Mg", "4j", 0, 0.09, 0.5], ["Bi", "2c", 0.5, 0, 0.5], ["Bi", "4j", 0, 0.3126, 0.5], ["N", "4i", 0, 0.0877, 0]], "relaxed_in": "r²SCAN+rVV10", "starting_structure": "a calculated one from the Alexandria database"}, "ground_state": {"method": "r²SCAN+rVV10", "program": "our DFT code", "energy_above_hull_meV_per_atom": 82, "magnetic_order": "none"}, "notes_on_the_results": {"notes": ["Within 1.5 eV of the Fermi level the density of states, per eV and atom and averaged over about 0.1 eV, is highest (0.52) at −0.95 eV. Within 1.5 eV of the Fermi level it is lowest (0.018) at +0.55 eV.", "The remaining notes are on the crystal's structure and ground state.", "Spin–orbit coupling takes the ground state's density of states at the Fermi level from 0.31 to 0.23 per eV per atom."]}, "run_times": {"this_property": ["Our DFT code, r²SCAN+rVV10 single point with density of states (12 atoms, 8×8×8 k-mesh, 3,840-point k-mesh for the density of states): 54 s on 16 vCPUs (AMD EPYC)."]}}